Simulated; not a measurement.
{"formula": "NaMnBi", "space_group": "P4/nmm", "property": "effective masses", "method": {"name": "r²SCAN+rVV10 without spin–orbit coupling or phonons, as the bare bands' conductivity masses, averaged over each edge's carriers at 300 K", "program": "The DFT code and BoltzTraP2 26.3.1", "known_error": "We have no test on magnets, whose masses depend strongly on the functional."}, "notes": ["A carrier's mass is the harmonic mean over directions.", "The distance to the next band is the least at one k-point, among the states within 0.1 eV of the edge.", "Spin–orbit coupling on its heavy atoms can change the masses markedly.", "Spin–orbit coupling splits a degenerate valence top, and can make the holes' density-of-states mass lighter.", "The moments are held in their order, which a real crystal may have lost at 300 K. Another order, even of nearly the same energy, can halve or double a heavy mass.", "The remaining notes are on the crystal's structure and ground state.", "The ground state's two gaps alone don't show whether spin–orbit coupling has inverted the bands.", "Without spin–orbit coupling, the gap in r²SCAN+rVV10 of a compound of Pb, Bi or Po can be far wider than the real one, as it is in PbTe and Bi₂Te₃.", "With spin–orbit coupling a gap in r²SCAN+rVV10 is usually too narrow, unless the bands are inverted, so it needn't be nearer the real one than the gap without.", "r²SCAN+rVV10 can choose the wrong magnetic order, or give one to a crystal that really has none."], "caution": "Some of these results are doubtful; see the notes after them.", "structure": {"origin_choice": 2, "cell": {"a": 4.504, "c": 7.603}, "sites": [["Na", "2c", 0.25, 0.25, 0.3432], ["Mn", "2a", 0.75, 0.25, 0], ["Bi", "2c", 0.25, 0.25, 0.7712]], "relaxed_in": "r²SCAN+rVV10", "starting_structure": "a calculated one from the Materials Project"}, "values": {"electron_mass_mₑ": 1.1, "electron_masses_by_direction_mₑ": {"in the ab plane": 1.1, "along c": 1.1}, "electron_density_of_states_mass_mₑ": 2.2, "effective_density_of_conduction_states_at_300_K_per_cm3": 8.3e+19, "conduction_bottom_at": "M", "distance_to_the_next_conduction_band_of_its_spin_eV": 0.0, "hole_mass_mₑ": 0.47, "hole_masses_by_direction_mₑ": {"in the ab plane": 0.33, "along c": 3.4}, "hole_density_of_states_mass_mₑ": 2.2, "effective_density_of_valence_states_at_300_K_per_cm3": 8e+19, "valence_top_at": "Γ", "distance_to_the_next_valence_band_of_its_spin_eV": 0.0}, "ground_state": {"method": "r²SCAN+rVV10", "program": "dft", "energy_above_hull_meV_per_atom": 0, "magnetic_order": "antiferromagnetic"}, "notes_on_the_results": {"notes": ["Two bands of one spin meet at the conduction bottom, to within 5 meV.", "Two bands of one spin meet at the valence top, to within 5 meV.", "HSE06 puts the conduction bottom at Γ, so the electrons' masses may differ from these."]}, "run_times": {"this_property": ["r²SCAN+rVV10 single point with band energies, 2 runs (6 atoms, 256 k-points, spin-polarised): 12 s (bands at 1 k-point) and 26 s (bands at 50 k-points) on 4 vCPUs (AMD EPYC).", "r²SCAN+rVV10 single point with band energies, 5 runs (6 atoms, 256 k-points, spin-polarised): from 14 s (bands at 248 k-points) to 20 s (bands at 320 k-points) on 16 vCPUs (AMD EPYC), summing to 85 s.", "BoltzTraP2, band interpolation and Boltzmann transport (6 atoms, 10 bands, 741 irreducible k-points): 29 s on 4 vCPUs (AMD EPYC).", "Together these used 27 vCPU-minutes."]}}